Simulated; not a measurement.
{"formula": "Ba2CaRuO6", "space_group": "Fm-3m", "property": "orbital make-up of the electronic states", "method": {"name": "r²SCAN, with Löwdin's projections of the states", "program": "our DFT code", "known_error": "In our tests on 61 crystals, our DFT code and VASP agreed within 0.05 eV on a centre and 1 point on a share nine times in ten, but another choice of orbitals often changes a share by 10 to 60% of itself, and typically moves a centre by 0.1 eV, or by 0.3 for an early metal's d and 0.7 for a metal's p."}, "notes": ["Our DFT code projects the states on free atoms' orbitals, made orthogonal by Löwdin's method, and our own script averages over energy, so counts and shares are approximate.", "A shell's centre is the mean energy of the middle 80% of its filled states, over all its element's atoms, and its marks are the means around their 10% and 90% points. Its count includes its share of the bonds, so a formally empty shell has one too.", "What a shell has below the lowest energy that is counted, as in the 2s bands of N, O and F, is left out, so its count can be short.", "Energies are from the Fermi level, and states are counted down to −12 eV, or −17 for Ba 5p. A shell may have gaps between its marks, so its centre is a mean and needn't be a level. Weight in a distant band can pull a mark far out, and the centre too.", "Densities of states are of both spins, and are converged to about 5%, except beside narrow peaks and in dips. Those at the Fermi level are averaged over about 0.1 eV, so beside a steep edge they take in its tail.", "The rest of the states lies in shells that aren't named, such as most elements' outer s, or in no orbital, as between the atoms. Most metals' empty p shells aren't projected on, so their neighbours' counts and shares take in part of that weight.", "The empty d shells of Ba and Ca are projected on for the shares, and not for the counts.", "The d shells of Ba and Ca are wide enough to take in part of the neighbours' states, so their weight at the Fermi level can be too high.", "These states are calculated without spin–orbit coupling, which would split Ba 5p.", "The remaining notes are on the crystal's structure and ground state.", "Without a U, r²SCAN can turn an insulating oxide or halide with moments into a metal.", "r²SCAN can give a metal moments that are too large, or that the real one lacks, and can choose the wrong order."], "caution": "The crystal's structure or ground state is in some doubt; see the notes after the results.", "structure": {"cell": {"a": 8.343}, "sites": [["Ba", "8c", 0.25, 0.25, 0.25], ["Ca", "4a", 0, 0, 0], ["Ru", "4b", 0.5, 0.5, 0.5], ["O", "24e", 0.2707, 0, 0]], "relaxed_in": "r²SCAN", "starting_structure": "a calculated one from the Open Quantum Materials Database"}, "values": {"filled_shells": {"Ba 5p": {"electrons_per_atom": 5.9, "centre_eV": -11.43, "lower_mark_eV": -11.7, "upper_mark_eV": -10.9}, "Ru 4d": {"electrons_per_atom": 5.4, "centre_eV": -4.92, "lower_mark_eV": -5.8, "upper_mark_eV": -0.9}, "O 2p": {"electrons_per_atom": 5.1, "centre_eV": -2.52, "lower_mark_eV": -5.2, "upper_mark_eV": -1.0}}, "states_at_the_fermi_level_per_eV_per_atom": 0.6, "mean_states_per_eV_per_atom_in_ranges_from_the_fermi_level": {"−1.5 to 0 eV": 0.59, "−0.3 to 0 eV": 0.48, "0 to 0.3 eV": 0.33, "0 to 1.5 eV": 0.26}, "shares_at_the_fermi_level_percent": {"O 2p": 54, "Ru 4d": 38, "Ba 5d": 4, "Ca 3d": 1, "the rest": 3}, "states_at_the_fermi_level_per_eV_per_atom_of_its_element": {"Ba 5d": 0.12, "Ca 3d": 0.043, "Ru 4d": 2.31, "O 2p": 0.54}}, "ground_state": {"method": "r²SCAN", "program": "our DFT code", "energy_above_hull_meV_per_atom": 0, "magnetic_order": "ferromagnetic"}, "notes_on_the_results": {"notes": ["Within 1.5 eV of the Fermi level the density of states, per eV and atom and averaged over about 0.1 eV, is highest (1.43) at the lower end of that range. Unaveraged, it is under 0.002, as in a gap or a very light band, from about +0.23 to +0.53 eV.", "The remaining notes are on the crystal's structure and ground state.", "The crystal's relaxation began in space group I4/m with 10 atoms in the primitive cell, and ended within 0.03 Å of the higher symmetry of space group Fm-3m.", "The Ru ions lie on a symmetry axis and, by a rough count from the net moment, may have their d level partly filled. Uniform strains that split it led to no clearly lower state, but no run started from a Jahn–Teller distortion that alternates from ion to ion. So r²SCAN could have missed a gap that needs such a distortion, or an order of the orbitals or charges.", "The ground state leaves out spin–orbit coupling, which is strong on Ru, and can change or remove the moments, and with them the order and any gap."]}, "run_times": {"this_property": ["Our DFT code, r²SCAN single point with density of states, 2 runs (10 atoms, 9×9×9 k-mesh, 16×16×16 k-mesh for the density of states, spin-polarised): 62 to 70 s each on 16 vCPUs (AMD EPYC).", "Of these, the runs added for the analysis of the shells (methods run: r²SCAN) used 17 vCPU-minutes.", "Of these, the runs added for the analysis of the Fermi level (methods run: r²SCAN) used 19 vCPU-minutes.", "A calculation may also rest on runs that weren't added for it."]}}